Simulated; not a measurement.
{"formula": "Li5ThP3", "space_group": "Cmcm", "property": "effective masses", "method": {"name": "r²SCAN without spin–orbit coupling or phonons, as the bare bands' conductivity masses, averaged over each edge's carriers at 300 K", "program": "The DFT code and BoltzTraP2 26.3.1", "known_error": "We have no test on the bands of thorium, whose masses depend strongly on the functional."}, "notes": ["A carrier's mass is the harmonic mean over directions.", "The distance to the next band is the least at one k-point, among the states within 0.1 eV of the edge.", "In reality an actinide's 5f bands are much changed by spin–orbit coupling and by correlation, which are left out, so the figures for any edge that is made of them are only a rough guide.", "Coordinates of k are in the reciprocal axes of the conventional cell."], "structure": {"cell": {"a": 3.925, "b": 13.285, "c": 11.463}, "sites": [["Li", "4a", 0, 0, 0], ["Li", "8f", 0, 0.1905, 0.045], ["Li", "8f", 0, 0.4427, 0.6383], ["Th", "4c", 0, 0.807, 0.25], ["P", "4c", 0, 0.1327, 0.25], ["P", "8f", 0, 0.374, 0.0757]], "relaxed_in": "r²SCAN", "starting_structure": "a calculated one from the Alexandria database"}, "values": {"electron_mass_mₑ": 0.42, "electron_masses_by_direction_mₑ": {"along a": 0.29, "along c": 0.3, "along b": 2.4}, "electron_density_of_states_mass_mₑ": 0.67, "effective_density_of_conduction_states_at_300_K_per_cm3": 1.4e+19, "conduction_bottom_at": "zone-boundary point k = (0, 1, 0)", "distance_to_the_next_conduction_band_eV": 0.48, "hole_mass_mₑ": 0.44, "hole_masses_by_direction_mₑ": {"along a": 0.19, "along c": 0.7, "along b": 12}, "hole_density_of_states_mass_mₑ": 1.2, "effective_density_of_valence_states_at_300_K_per_cm3": 3.5e+19, "valence_top_at": "near k = (0, 0.26, 0)", "distance_to_the_next_valence_band_eV": 0.18}, "ground_state": {"method": "r²SCAN", "program": "dft", "energy_above_hull_meV_per_atom": 50, "magnetic_order": "none"}, "notes_on_the_results": {"notes": ["The remaining notes are on the crystal's structure and ground state.", "At its size, the gap in r²SCAN is typically 20 to 40% too narrow, by our tests, and can be under half the real one."]}, "run_times": {"this_property": ["r²SCAN single point with band energies, 6 runs (18 atoms, 80 k-points): from 10 s (bands at 50 k-points) to 34 s (bands at 161 k-points) on 16 vCPUs (Intel Xeon), summing to 2.1 min.", "r²SCAN single point with band energies (18 atoms, 80 k-points, bands at 1 k-point): 13 s on 4 vCPUs (Intel Xeon).", "BoltzTraP2, band interpolation and Boltzmann transport (18 atoms, 6 bands, 688 irreducible k-points): 13 s on 4 vCPUs (Intel Xeon).", "Together these used 35 vCPU-minutes."]}}